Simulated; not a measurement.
{"formula": "PbHfSi2O7", "space_group": "C2", "property": "orbital make-up of the electronic states", "method": {"name": "r²SCAN, with Löwdin's projections of the states", "program": "our DFT code", "known_error": "In our tests on 61 crystals, our DFT code and VASP agreed within 0.05 eV on a centre and 1 point on a share nine times in ten, but another choice of orbitals often changes a share by 10 to 60% of itself, and typically moves a centre by 0.1 eV, or by 0.3 for an early metal's d and 0.7 for a metal's p."}, "notes": ["Our DFT code projects the states on free atoms' orbitals, made orthogonal by Löwdin's method, and our own script averages over energy, so counts and shares are approximate.", "A shell's centre is the mean energy of the middle 80% of its filled states, over all its element's atoms, and its marks are the means around their 10% and 90% points. Its count includes its share of the bonds, so a formally empty shell has one too.", "What a shell has below the lowest energy that is counted, as in the 2s bands of N, O and F, is left out, so its count can be short.", "Energies are from the valence-band top, and states are counted down to −12 eV, or −17 for Pb 6s. A shell may have gaps between its marks, so its centre is a mean and needn't be a level. Weight in a distant band can pull a mark far out, and the centre too.", "The shares of the highest filled and the lowest empty state are means over any states that are degenerate with them. Those within 0.3 eV can differ, since a flatter band nearby can outweigh that state.", "The rest of the states lies in shells that aren't named, such as most elements' outer s, or in no orbital, as between the atoms. Most metals' empty p shells aren't projected on, so their neighbours' counts and shares take in part of that weight.", "These states are calculated without spin–orbit coupling, which would split Hf 5d and Pb 6p.", "The remaining notes are on the crystal's structure and ground state.", "The gap in r²SCAN is typically 20 to 30% too narrow, by our tests.", "With spin–orbit coupling a gap in r²SCAN is usually too narrow, so it needn't be nearer the real one than the gap without."], "values": {"filled_shells": {"Pb 6s": {"electrons_per_atom": 1.9, "centre_eV": -4.86, "lower_mark_eV": -7.6, "upper_mark_eV": -0.2}, "Pb 6p": {"electrons_per_atom": 0.8, "centre_eV": -3.68, "lower_mark_eV": -5.6, "upper_mark_eV": -1.8}, "Hf 5d": {"electrons_per_atom": 1.7, "centre_eV": -4.13, "lower_mark_eV": -6.6, "upper_mark_eV": -1.8}, "Si 3p": {"electrons_per_atom": 0.9, "centre_eV": -4.91, "lower_mark_eV": -7.1, "upper_mark_eV": -2.7}, "O 2p": {"electrons_per_atom": 5.1, "centre_eV": -3.21, "lower_mark_eV": -6.4, "upper_mark_eV": -1.1}}, "shares_within_0.3_eV_of_the_valence_band_top_percent": {"O 2p": 68, "Pb 6s": 25, "Hf 5d": 2, "Si 3p": 1, "Pb 6p": 1, "the rest": 3}, "shares_within_0.3_eV_of_the_conduction_band_bottom_percent": {"Pb 6p": 76, "O 2p": 11, "Si 3p": 2, "Hf 5d": 1, "the rest": 10}, "shares_of_the_highest_filled_state_percent": {"O 2p": 67, "Pb 6s": 25, "Hf 5d": 3, "Si 3p": 1, "the rest": 4}, "shares_of_the_lowest_empty_state_percent": {"Pb 6p": 77, "O 2p": 10, "Si 3p": 2, "the rest": 10}}, "structure": {"cell": {"a": 7.06, "b": 8.738, "c": 4.685, "beta": 100.12}, "sites": [["Pb", "2a", 0, 0, 0], ["Hf", "2a", 0, 0.6021, 0], ["Si", "4c", 0.2084, 0.2796, 0.4261], ["O", "2b", 0, 0.218, 0.5], ["O", "4c", 0.1389, 0.7838, 0.2732], ["O", "4c", 0.1717, 0.4399, 0.2458], ["O", "4c", 0.2152, 0.6482, 0.7727]], "relaxed_in": "r²SCAN", "starting_structure": "a calculated one from the Open Quantum Materials Database"}, "ground_state": {"method": "r²SCAN", "program": "our DFT code", "energy_above_hull_meV_per_atom": 45, "magnetic_order": "none"}, "run_times": {"this_property": ["Our DFT code, r²SCAN single point with density of states (11 atoms, 150 k-points, 1,200-point k-mesh for the density of states): 35 s on 16 vCPUs (Intel Xeon)."]}}